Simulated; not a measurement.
{"formula": "Ca2YZn4Ge4", "space_group": "Immm", "property": "optical response and colour of a metal", "method": {"name": "r²SCAN", "program": "dft", "known_error": "In our tests on 21 metals, its reflectance near 633 nm missed the measured one by 4 percentage points in the median, but by 19 to 28 in copper, TiN and AuAl₂, and in an earlier test by 38 in VN."}, "notes": ["The spectrum is that of independent particles, without local fields or spin–orbit coupling. The free electrons' damping isn't calculated, but taken as 0.1 eV. The transitions between bands are smeared by 0.1 eV, and their lifetimes, which would smooth peaks and dips, are left out.", "A reflectance is a flat surface's at normal incidence, and the colour is that of its mirror reflection in daylight. They and ε are means over polarisations. The film is free-standing and has that mean ε, and the sunlight is AM1.5G. The sphere is far smaller than the wavelength, and a value for a range is a mean over photon energy. The dip is the lowest clear local minimum from 390 to 750 nm, and its place is only rough.", "The lowest plasmon is taken as the first energy at which ε₁ rises through zero with an ε₂ under 2, or under 5 if that zero is sharp. The strongest peak of energy loss can lie far higher. Over 8 eV ε₁ often grazes zero, so the plasmon can be many eV wide, and another zero could have counted. Its energy hasn't been tested against measurement."], "structure": {"cell": {"a": 4.153, "b": 4.18, "c": 25.228}, "sites": [["Ca", "4i", 0, 0, 0.3545], ["Y", "2b", 0, 0.5, 0.5], ["Zn", "4i", 0, 0, 0.0946], ["Zn", "4j", 0.5, 0, 0.2504], ["Ge", "4i", 0, 0, 0.1908], ["Ge", "4j", 0.5, 0, 0.452]], "relaxed_in": "r²SCAN", "starting_structure": "a calculated one from the Open Quantum Materials Database"}, "values": {"unscreened_plasma_energy_of_free_electrons_eV": 3.58, "least_unscreened_plasma_energy_over_polarisations_eV": 2.18, "polarisation_of_plasmon_and_onset": "along b", "lowest_plasmon_eV": 14.16, "interband_onset_eV": null, "reflectance_percent": {"450 nm": 48, "550 nm": 45, "633 nm": 43, "650 nm": 42}, "permittivity_at_633_nm": {"ε1": 10, "ε2": 15}, "dip_in_reflectance": {"wavelength_nm": 730, "reflectance_percent": 41}, "interband_ε2": {"0.5 eV": 17, "0.75 eV": 13, "1 eV": 14, "1.25 eV": 14, "1.5 eV": 15, "2 eV": 15, "3 eV": 20, "5 eV": 8.4}, "colour_CIELAB": {"L*": 73, "a*": -2, "b*": -4, "C*": 4}, "sunlight_absorbed_by_an_opaque_piece_percent": 52, "daylight_through_a_10_nm_film_percent": 25, "width_of_hyperbolic_range_eV": 0.0, "absorption_of_a_small_sphere_in_water_um2_per_um3": {"400 to 700 nm": 10, "700 to 1350 nm": 7.2}, "mean_interband_ε2_from_800_to_2500_nm": 14}, "ground_state": {"method": "r²SCAN", "program": "dft", "energy_above_hull_meV_per_atom": 22, "magnetic_order": "none"}, "notes_on_the_results": {"notes": ["The free electrons' plasma energy is 3.58 eV (4.1 along a, 4.1 along b and 2.2 along c). The plasmon is given for light polarised along b, where the crystal conducts best. That polarisation's ε₁ first rises through zero at 1.19 eV, but with an ε₂ of 7.1 that is too damped to count as a plasmon. The lowest zero that is sharp, or has little loss, is the plasmon at 14.16 eV.", "Up to 8 eV, the mean ε₂ of the transitions between bands has a local peak of 20 at 3.0 eV. For light polarised along b, the ε₂ of the transitions between bands is already over 1 at 0.3 eV, the lowest energy that is looked at, so no onset is given. A clear window, in which it stays under 1 just above the plasmon, is looked for only where the plasmon lies under 5 eV.", "At 633 nm, by axis, ε is 7.1 + 11i along a, 12 + 10i along b and 12 + 24i along c. Depending on the polarisation, it reflects 37% along a, 38% along b and 52% along c, a contrast of 15 points.", "Between 0.5 and 5 eV, a small sphere of it in water absorbs with its most prominent peak at 1.12 eV, where its cross-section for each volume is 8.4 μm² per μm³ and ε is −3.3 + 7.4i for the polarisation that absorbs most. By 5 eV that cross-section has risen further, to 63. The sphere's plasmon needs ε₁ near −3.5 and a small ε₂.", "From 0.31 eV to 1.19 eV, ε₁ is negative for one polarisation and positive for another, and that is the widest of several such stretches. But to count as hyperbolic it has to be larger in size than ε₂ in both, and no such range is 0.05 eV wide. Within that stretch it comes nearest at 0.72 eV, where ε is −19 + 8.1i along a, −23 + 16i along b and 23 + 24i along c."]}, "run_times": {"this_property": ["r²SCAN single point with independent-particle optics (11 atoms, 288 k-points, 148 bands, k·p interpolation between the k-points): 2.6 min on 4 vCPUs (AMD EPYC)."]}}